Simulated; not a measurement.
{"formula": "Ca2YRh9", "space_group": "R-3m", "property": "orbital make-up of the electronic states", "method": {"name": "r²SCAN, with Löwdin's projections of the states", "program": "our DFT code", "known_error": "In our tests on 61 crystals, our DFT code and VASP agreed within 0.05 eV on a centre and 1 point on a share nine times in ten, but another choice of orbitals often changes a share by 10 to 60% of itself, and typically moves a centre by 0.1 eV, or by 0.3 for an early metal's d and 0.7 for a metal's p."}, "notes": ["Our DFT code projects the states on free atoms' orbitals, made orthogonal by Löwdin's method, and our own script averages over energy, so counts and shares are approximate.", "A shell's centre is the mean energy of the middle 80% of its filled states, over all its element's atoms, and its marks are the means around their 10% and 90% points. Its count includes its share of the bonds, so a formally empty shell has one too.", "Energies are from the Fermi level, and states are counted down to −12 eV, or −17 for Y 4d. A shell may have gaps between its marks, so its centre is a mean and needn't be a level. Weight in a distant band can pull a mark far out, and the centre too.", "Densities of states are of both spins, and are converged to about 5%, except beside narrow peaks and in dips. Those at the Fermi level are averaged over about 0.1 eV, so beside a steep edge they take in its tail.", "The rest of the states lies in shells that aren't named, such as most elements' outer s, or in no orbital, as between the atoms. Most metals' empty p shells aren't projected on, so their neighbours' counts and shares take in part of that weight.", "The empty d shell of Ca is projected on for the shares, and not for the counts.", "The d shells of Ca and Y are wide enough to take in part of the neighbours' states, so their weight in the filled states and at the Fermi level can be too high."], "structure": {"cell": {"a": 5.232, "c": 26.052}, "sites": [["Ca", "6c", 0, 0, 0.1407], ["Y", "3a", 0, 0, 0], ["Rh", "3b", 0, 0, 0.5], ["Rh", "6c", 0, 0, 0.3324], ["Rh", "18h", 0.1654, 0.8346, 0.4145]], "relaxed_in": "r²SCAN", "starting_structure": "a calculated one from the Alexandria database"}, "values": {"filled_shells": {"Y 4d": {"electrons_per_atom": 1.9, "centre_eV": -2.47, "lower_mark_eV": -4.5, "upper_mark_eV": -0.6}, "Rh 4d": {"electrons_per_atom": 8.3, "centre_eV": -2.44, "lower_mark_eV": -4.5, "upper_mark_eV": -0.5}}, "states_at_the_fermi_level_per_eV_per_atom": 0.89, "mean_states_per_eV_per_atom_in_ranges_from_the_fermi_level": {"−1.5 to 0 eV": 1.49, "−0.3 to 0 eV": 1.29, "0 to 0.3 eV": 0.83, "0 to 1.5 eV": 0.65}, "shares_at_the_fermi_level_percent": {"Rh 4d": 87, "Y 4d": 3, "Ca 3d": 3, "the rest": 8}, "states_at_the_fermi_level_per_eV_per_atom_of_its_element": {"Ca 3d": 0.14, "Y 4d": 0.32, "Rh 4d": 1.03}}, "ground_state": {"method": "r²SCAN", "program": "our DFT code", "energy_above_hull_meV_per_atom": 36, "magnetic_order": "none"}, "notes_on_the_results": {"notes": ["Within 1.5 eV of the Fermi level the density of states, per eV and atom and averaged over about 0.1 eV, is highest (1.78) at −0.50 eV. Within 1.5 eV of the Fermi level it is lowest (0.51) at +0.65 eV."]}, "run_times": {"this_property": ["Our DFT code, r²SCAN single point with density of states, 2 runs (12 atoms, 8×8×8 k-mesh, 15×15×15 k-mesh for the density of states): 58 to 87 s each on 16 vCPUs (Intel Xeon).", "Of these, the runs added for the analysis of the shells (methods run: r²SCAN) used 23 vCPU-minutes.", "Of these, the runs added for the analysis of the Fermi level (methods run: r²SCAN) used 15 vCPU-minutes.", "A calculation may also rest on runs that weren't added for it."]}}